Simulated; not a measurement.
{"formula": "Sc2NbCu", "space_group": "P4/mmm", "property": "electric field gradients and quadrupole couplings", "method": {"name": "r²SCAN", "program": "dft", "known_error": "In our tests on 74 crystals, 83 quadrupole couplings of various elements lay typically 10% from the measured ones, and within 25% four times in five, though small ones can be far off."}, "notes": ["The gradients are for atoms at rest. Vzz is the tensor's principal value of largest size. A coupling is the size of eQVzz/h, for the isotope's tabulated quadrupole moment Q (Stone, IAEA, INDC(NDS)-0833, 2021)."], "caution": "Some of these results are doubtful; see the notes after them.", "values": {"sites": {"Sc": {"Vzz_1e21_V_per_m2": -1.45, "asymmetry": 0.0, "isotope": "45Sc", "quadrupole_coupling_size_MHz": 7.69, "highest_NQR_line_MHz": 1.65}, "Nb": {"Vzz_1e21_V_per_m2": 1.35, "asymmetry": 0.0, "isotope": "93Nb", "quadrupole_coupling_size_MHz": 10.4, "highest_NQR_line_MHz": 1.74}, "Cu": {"Vzz_1e21_V_per_m2": -0.57, "asymmetry": 0.0, "Vzz_axis": "along c", "isotope": "63Cu", "quadrupole_coupling_size_MHz": 3.01, "highest_NQR_line_MHz": 1.51}}}, "structure": {"cell": {"a": 3.085, "c": 7.845}, "sites": [["Sc", "2g", 0, 0, 0.2776], ["Nb", "1c", 0.5, 0.5, 0], ["Cu", "1d", 0.5, 0.5, 0.5]], "relaxed_in": "r²SCAN", "starting_structure": "a calculated one from the Alexandria database"}, "ground_state": {"method": "r²SCAN", "program": "dft", "energy_above_hull_meV_per_atom": 114, "magnetic_order": "none"}, "notes_on_the_results": {"notes": ["By Löwdin's projections, Cu's d orbitals hold 9.70 electrons, and dxy + dx²−y² − (dxz + dyz)/2 − dz² is 0.00, with z along the axis of Vzz. These counts move charge from anions to cations, so they compare only between sites with like neighbours, and to about 0.03 electron. A positive imbalance makes Vzz more positive, but uneven p orbitals, which aren't counted, often outweigh it.", "At Sc and Nb, a coarser mesh of k-points may change the gradient by up to a quarter, or by 0.04 × 10²¹ V/m² where it is small."]}, "run_times": {"this_property": ["r²SCAN single point with electric field gradients (4 atoms, 12,960 k-points): 14 s on 16 vCPUs (AMD EPYC).", "r²SCAN single point with electric field gradients (4 atoms, 5,054 k-points): 18 s on 4 vCPUs (AMD EPYC).", "r²SCAN single point (4 atoms, 2,700 k-points): 17 s on 4 vCPUs (AMD EPYC).", "Together these used 6.1 vCPU-minutes."]}}